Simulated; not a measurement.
{"formula": "Zn5Al", "space_group": "Amm2", "property": "optical response and colour of a metal", "method": {"name": "r²SCAN", "program": "dft", "known_error": "In our tests on 21 metals, its reflectance near 633 nm missed the measured one by 4 percentage points in the median, but by 19 to 28 in copper, TiN and AuAl₂, and in an earlier test by 38 in VN."}, "notes": ["The spectrum is that of independent particles, without local fields or spin–orbit coupling. The free electrons' damping isn't calculated, but taken as 0.1 eV. The transitions between bands are smeared by 0.1 eV, and their lifetimes, which would smooth peaks and dips, are left out.", "A reflectance is a flat surface's at normal incidence, and the colour is that of its mirror reflection in daylight. They and ε are means over polarisations. The film is free-standing and has that mean ε, and the sunlight is AM1.5G. The sphere is far smaller than the wavelength, and a value for a range is a mean over photon energy.", "The lowest plasmon is taken as the first energy at which ε₁ rises through zero with an ε₂ under 2, or under 5 if that zero is sharp. The strongest peak of energy loss can lie far higher. Over 8 eV ε₁ often grazes zero, so the plasmon can be many eV wide, and another zero could have counted. Its energy hasn't been tested against measurement."], "caution": "The crystal's structure or ground state is in some doubt; see the notes after the results.", "values": {"unscreened_plasma_energy_of_free_electrons_eV": 8.29, "least_unscreened_plasma_energy_over_polarisations_eV": 6.89, "polarisation_of_plasmon_and_onset": "along a", "lowest_plasmon_eV": 12.87, "interband_onset_eV": null, "reflectance_percent": {"450 nm": 85, "550 nm": 83, "633 nm": 81, "650 nm": 81}, "permittivity_at_633_nm": {"ε1": -39, "ε2": 53}, "interband_ε2": {"0.5 eV": 71, "0.75 eV": 33, "1 eV": 27, "1.25 eV": 46, "1.5 eV": 71, "2 eV": 49, "3 eV": 11, "5 eV": 1.5}, "plasmonic_quality_−ε1/ε2_at_633_nm": 0.73, "colour_CIELAB": {"L*": 93, "a*": 0, "b*": -1, "C*": 2}, "sunlight_absorbed_by_an_opaque_piece_percent": 20, "daylight_through_a_10_nm_film_percent": 6, "width_of_hyperbolic_range_eV": 0.0, "absorption_of_a_small_sphere_in_water_um2_per_um3": {"400 to 700 nm": 4.1, "700 to 1350 nm": 2.1}, "mean_interband_ε2_from_800_to_2500_nm": 45}, "structure": {"cell": {"a": 5.021, "b": 2.639, "c": 13.525}, "sites": [["Zn", "2a", 0, 0, 0], ["Zn", "2a", 0, 0, 0.333], ["Zn", "2a", 0, 0, 0.6662], ["Zn", "2b", 0.5, 0, 0.2222], ["Zn", "2b", 0.5, 0, 0.5586], ["Al", "2b", 0.5, 0, 0.8904]], "relaxed_in": "r²SCAN", "starting_structure": "a calculated one from the Alexandria database"}, "ground_state": {"method": "r²SCAN", "program": "dft", "energy_above_hull_meV_per_atom": 43, "magnetic_order": "none"}, "notes_on_the_results": {"notes": ["The free electrons' plasma energy is 8.29 eV (10.2 along a, 7.4 along b and 6.9 along c). The plasmon is given for light polarised along a, where the crystal conducts best. With the transitions between bands, the lowest plasmon lies at 12.87 eV, where that polarisation's ε₁ rises through zero and ε₂, with the free electrons' part, is 0.50.", "Up to 8 eV, the mean ε₂ of the transitions between bands has a local peak of 72 at 1.6 eV. For light polarised along a, the ε₂ of the transitions between bands is already over 1 at 0.3 eV, the lowest energy that is looked at, so no onset is given. A clear window, in which it stays under 1 just above the plasmon, is looked for only where the plasmon lies under 5 eV.", "At 633 nm, depending on the polarisation, it reflects 84% along a, 81% along b and 78% along c, a contrast of 6 points.", "The absorption of a small sphere of it in water has no strong, clear peak between 0.5 and 5 eV, but rises to 43 μm² per μm³ by 5 eV. The sphere's plasmon needs ε₁ near −3.5 and a small ε₂.", "From 1.10 eV to 1.74 eV, ε₁ is negative for one polarisation and positive for another. But to count as hyperbolic it has to be larger in size than ε₂ in both, and no such range is 0.05 eV wide. Within that stretch it comes nearest at 1.32 eV, where ε is −23 + 48i along a, 11 + 73i along b and 20 + 49i along c.", "The remaining notes are on the crystal's structure and ground state.", "Another structure of this formula, one from Alexandria in space group P4/mmm, lies 11 meV per atom below the crystal."]}, "run_times": {"this_property": ["r²SCAN single point with independent-particle optics (6 atoms, 756 k-points, 378-point k-mesh for the optics, 62 bands, k·p interpolation between the k-points): 2.4 min on 4 vCPUs (Intel Xeon)."]}}